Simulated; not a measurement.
{"formula": "Na4GeO4", "space_group": "P-1", "property": "band gap under pressure", "method": {"name": "r²SCAN, from cells of slightly less and more volume with the shape and atoms relaxed, at 0 K", "program": "dft", "known_error": "In our tests of r²SCAN on nine mostly stiff crystals without moments, the gap's dE/d ln V was on average 1.0 eV from the measured one and its dE/dP 7 meV per GPa, though a soft crystal's error per GPa can be many times that."}, "notes": ["The remaining notes are on the crystal's structure and ground state.", "The gap in r²SCAN is typically 20 to 30% too narrow, by our tests."], "structure": {"cell": {"a": 5.664, "b": 5.673, "c": 8.563, "alpha": 81.3, "beta": 71.41, "gamma": 68.08}, "sites": [["Na", "2i", 0.0197, 0.2661, 0.4353], ["Na", "2i", 0.1065, 0.7288, 0.1792], ["Na", "2i", 0.2593, 0.2432, 0.013], ["Na", "2i", 0.4483, 0.2399, 0.6038], ["Ge", "2i", 0.343, 0.721, 0.755], ["O", "2i", 0.1401, 0.5305, 0.8047], ["O", "2i", 0.2042, 0.9741, 0.6239], ["O", "2i", 0.3373, 0.4702, 0.3613], ["O", "2i", 0.3518, 0.846, 0.9273]], "relaxed_in": "r²SCAN", "starting_structure": "a calculated one from the Materials Project"}, "values": {"gap_slope_with_pressure_meV_per_GPa": 63.0, "gap_slope_with_log_volume_eV": -3.77, "least_direct_gap_slope_with_log_volume_eV": -3.85, "hydrostatic_bulk_modulus_GPa": 59.9}, "ground_state": {"method": "r²SCAN", "program": "dft", "energy_above_hull_meV_per_atom": 0, "band_gap_eV": 3.58, "magnetic_order": "none"}, "notes_on_the_results": {"notes": ["With 2% less and more volume (steps of 0.02 in ln V), and the shape and atoms relaxed, the pressure changes by +1.25 and −1.14 GPa, which is a bulk modulus of 59.9 GPa. Each 1% of volume changes a by 0.30%, b by 0.33% and c by 0.35%, and the angles too.", "The r²SCAN gap changes by +75 meV when squeezed and by −76 meV when stretched, so dE/d ln V is −3.77 eV and dE/dP is 63.0 meV per GPa.", "The least direct gap changes by +77 meV when squeezed and by −77 meV when stretched, so its dE/d ln V is −3.85 eV and its dE/dP is 64.3 meV per GPa."]}, "run_times": {"this_property": ["r²SCAN relaxation in a fixed cell, 9 runs (18 atoms, 168 k-points): from 16 s (2 steps) to 29 s (4 steps) on 16 vCPUs, summing to 3.5 min.", "r²SCAN single point with band energies, 3 runs (18 atoms, bands at 96 k-points): from 9 s (48 k-points) to 9 s (40 k-points) on 16 vCPUs, summing to 27 s.", "Together these used 63 vCPU-minutes."]}}